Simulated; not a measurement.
{"fragment": "Ru(cyclo[CH2CHCHCHCHCH])", "formula": "RuC6H7", "covered_by": "O*, 10 in the cell, or 9.8 a nm²", "face": "Ru(0001)", "about": "Part of a network of reactions for the thermal atomic layer deposition of Ru on itself. The slab was cut from the crystal at rev-vdW-DF2's lattice (a = 2.711, c = 4.276 Å), and is 6.4 Å thick, with its lowest 50% of atoms held. In rev-vdW-DF2's tests of this slab with Cl, CO and an adatom, a finer k-mesh than the energies' moved an energy of adsorption by up to 0.01 eV (0.5%), a wider cell (where the site was the same) by 0.01 eV (0.6%), and more held layers by 0.07 eV (3.3%), where the percentages are of those energies' mean size.", "method": "Plane-wave PAW DFT in our DFT code. rev-vdW-DF2 made the structures and vibrations, from starts that learned potentials proposed, and r²SCAN+rVV10, optB88-vdW and RPBE are single points on those structures. optB88-vdW is close kin to rev-vdW-DF2, so their agreement shows little. RPBE has no dispersion, so it binds large fragments too weakly, to the slab and to each other. A star marks what is adsorbed. Energies are electronic, with no zero-point energy unless they say so. PET-MAD ran with D3 dispersion. The slab is Ru64, with its lowest 32 atoms held, in a cell of 1.02 nm² by 25 Å, with a dipole correction. Its k-mesh is 2×2 shifted for structures and 3×3 shifted for energies, which are extrapolated from a Gaussian smearing of 0.2 eV. Each energy had a search for lower electronic states. rev-vdW-DF2's also tested for a magnet, and the other methods have spin only where it found one. In a bond or a structure the slab's atoms are marked (s) and the layer's (l), and z is from the slab's highest atom under the layer alone. Atoms count as bonded within 1.22 times the sum of their covalent radii plus 0.1 Å, and hollows of different stacking aren't told apart. Wavenumbers are with the slab held still, so by the reduced mass the stretch of a bond to one of its atoms is too low, by up to about half where that atom is much the lighter. The layer is held still too, so the stretch of a heavy atom's bond to one of its light atoms can be several times too low. The layer's copies are spectators, and whatever the equation names is added to them. Every structure has that same count, which stay whole on the slab but are arranged anew, and its energy is taken against the layer alone, as its own search arranged it, which needn't be the lowest way. What is added can squeeze the spectators into the rest of a small cell, which can cost more than on a wide face at this coverage. Only a metal atom that is added, bare or in a complex, may bond to spectators, and not if one of its ligands is their like. Any other bond to one counts as another species, and so as another step. Whether such a layer would form, or last at a process's temperature, isn't tested here.", "the_layer_alone_in_rev-vdW-DF2": {"copies_by_their_bonds": {"O to 3 Ru": 10}}, "known_errors": ["Against 9 binding energies of H, O and small molecules on Ru, Rh and Ir, derived from measurements, the mean absolute error was 0.33 eV (29% of the mean size) in rev-vdW-DF2, 0.49 (43%) in r²SCAN+rVV10, 0.33 (29%) in optB88-vdW and 0.29 (25%) in RPBE. In rev-vdW-DF2, all of them were too strong. RPBE's error is mostly that of NH₃ and two alkanes, which it binds too weakly or not at all. In rev-vdW-DF2, 7 differences between them of over 0.2 eV (0.61 on average) were 25% off, and 100% had the right sign. So rev-vdW-DF2 missed our pass mark (0.2 eV and 25%, with differences under 50% off and 85% right in sign). Trends between faces are barely tested. No measured case had a halogen, a precursor or a large ligand, or was on Mo or a compound.", "In all 26 whole reactions that were checked against tabulated enthalpies (of metal halides, carbonyls and RuO₄), all four methods put the way from the gaseous precursor to the film too far uphill, by a mean 1.6 to 1.9 eV a molecule (47% to 57% of the mean size). Their spread doesn't show this error, and how it's shared among the steps is unknown.", "That check is of clean faces. Among spectators only two values were checked, water's binding among O on Ru and CO's barrier to burning among O on Rh (with 0.44 of a layer, against the measured 0.5), and the mean absolute error was 0.18 eV (20% of the mean size) in rev-vdW-DF2, 0.33 (37%) in r²SCAN+rVV10, 0.18 (21%) in optB88-vdW and 0.27 (30%) in RPBE. These are too few for a pass.", "A lower arrangement may exist. A fragment that is no step's reactant has seldom had such a start.", "Of 161 random states and tops on covered faces, a search twice as long from another seed found one lower by over 0.1 eV for 29 (18%), by 1.12 eV at most, and only a higher one for 25. It found one for 1 of the 2 that had none.", "In 14 random cases with no spin in the narrower cells, VASP's r²SCAN+rVV10 gave the saddles' heights over their two ends within 0.008 eV of this program's on average (1.0% of their mean size), and 0.04 eV at worst."], "search": "The learned potential PET-MAD relaxed 56 starts, and then 48 changes to the lowest. One more had DFT's state on the clean face, held while the spectators settled. Another learned potential relaxed the lowest again. DFT relaxed 6 of the proposed structures.", "reaction": "Ru(solid) + 6 CH4(g) → Ru(cyclo[CH2CHCHCHCHCH])* + 8.5 H2(g)", "its_energy_eV": {"covered": {"rev-vdW-DF2": 6.16, "r²SCAN+rVV10": 6.77, "optB88-vdW": 6.03, "RPBE": 7.95, "range": "1.92 eV, 29% of their mean size (0.74 eV without RPBE)", "signs": "agree"}, "clean": {"rev-vdW-DF2": 5.75, "r²SCAN+rVV10": 6.3, "optB88-vdW": 5.76, "RPBE": 7.96}}, "rise_from_the_clean_face_eV": {"rev-vdW-DF2": 0.42, "r²SCAN+rVV10": 0.47, "optB88-vdW": 0.26, "RPBE": 0.0, "range": "0.47 eV, 163% of their mean size (0.21 eV without RPBE)", "signs": "too near zero to tell"}, "in_rev-vdW-DF2": {"bonded": "Ru to 4 Ru; Ru to a spectator's O", "bonded_on_the_clean_face": "Ru to 3 Ru; C to 1 Ru (×2); C to 3 Ru", "bonds_to_the_slab_Å": {"Ru1–Ru(s)": [2.45, 2.68, 3.01, 3.04]}, "own_bonds_Å": {"Ru1–C2": 2.19, "Ru1–C4": 2.19, "C2–C4": 1.43, "Ru1–C6": 2.2, "C4–C6": 1.41, "C6–C8": 1.51, "Ru1–C11": 2.18, "C8–C11": 1.51, "Ru1–C13": 2.18, "C2–C13": 1.43, "C11–C13": 1.42}, "bader_charge_e": 0.7, "bader_charges_e": {"Ru1": 0.56, "C2": -0.09, "C4": -0.07, "C6": -0.09, "C8": 0.07, "C11": -0.1, "C13": -0.08}, "work_function_eV": {"the_layer_alone": 6.38, "with_it": 4.72}, "wavenumbers_cm-1": "52 61 71 109 122 153 264 326 342 393 450 541 567 567 772 829 855 882 910 923 951 972 988 1017 1074 1124 1139 1153 1271 1308 1383 1419 1422 1427 1474 2857 2995 3070 3075 3084 3090 3098", "to_the_nearest_spectators_Å": ["Ru1–O(l) 2.30", "H5–O(l) 2.31", "H14–O(l) 2.60"], "structure_Å": "Ru1 0.00 0.00 1.98; C2 -0.68 1.62 3.27; H3 -1.13 2.56 2.93; C4 -1.50 0.47 3.50; H5 -2.56 0.50 3.23; C6 -0.87 -0.75 3.85; H7 -1.47 -1.66 3.81; C8 0.48 -0.76 4.53; H9 0.93 -1.76 4.45; H10 0.43 -0.51 5.61; C11 1.29 0.23 3.72; H12 2.37 0.10 3.61; C13 0.74 1.49 3.38; H14 1.38 2.31 3.04; Ru(s) -2.11 -0.83 0.00; Ru(s) 0.58 -0.82 -0.26; Ru(s) -0.72 1.45 -0.16; Ru(s) 1.81 1.40 -0.02; O(l) 0.55 -2.12 1.26; O(l) -3.50 0.00 1.18; O(l) 3.18 2.18 1.17"}, "notes": ["Ru(cyclo[CH2CHCHCHCHCH])* is bound differently on the clean face (Ru to 3 Ru; C to 1 Ru (×2); C to 3 Ru), so the two faces' values are of unlike states."], "run_times": ["a search for a fragment's layers with the learned potential PET-MAD (82 atoms): 707 s on 16 vCPUs (AMD EPYC).", "anneals by molecular dynamics, and relaxations with a learned potential, and not DFT (74 atoms): 107 s on one shared H100.", "relaxations with a learned potential, and not DFT, 2 runs (74 to 88 atoms): 1 to 2 s each on one shared H100.", "rev-vdW-DF2 relaxation of a slab in our DFT code, 11 runs (74 to 88 atoms): 36 to 1,776 s each on 16 vCPUs (AMD EPYC, Intel Xeon).", "rev-vdW-DF2 single point on a slab in our DFT code, with a search for lower electronic states, 4 runs (74 to 88 atoms): 19 to 463 s each on 16 vCPUs (AMD EPYC, Intel Xeon).", "a search for a fragment's poses with the learned potential PET-MAD (78 atoms): 232 s on 16 vCPUs (AMD EPYC).", "a search for a fragment's poses among spectators with the learned potential PET-MAD (88 atoms): 234 s on 16 vCPUs (AMD EPYC).", "a search for spectators' places around a held fragment with the learned potential PET-MAD (88 atoms): 90 s on 16 vCPUs (Intel Xeon).", "r²SCAN+rVV10 single point on a slab in our DFT code, with a search for lower electronic states, 2 runs (74 to 88 atoms): 116 to 248 s each on 16 vCPUs (AMD EPYC, Intel Xeon).", "optB88-vdW single point on a slab in our DFT code, with a search for lower electronic states, 2 runs (74 to 88 atoms): 38 to 57 s each on 16 vCPUs (AMD EPYC).", "RPBE single point on a slab in our DFT code, with a search for lower electronic states, 2 runs (74 to 88 atoms): 33 to 56 s each on 16 vCPUs (AMD EPYC).", "rev-vdW-DF2 force constants of an adsorbate by finite differences in our DFT code, 3 runs (88 atoms): 496 to 1,768 s each on 16 vCPUs (AMD EPYC, Intel Xeon)."]}